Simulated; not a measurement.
{"formula": "B2O3", "space_group": "P3_121", "property": "pair of antisites", "of": {"defect": "B and O on each other's sites", "ends_as": "another defect, in which an exchanged atom lies far from the site that it was given", "charge": 0}, "method": {"name": "r²SCAN supercell, relaxed in a fixed cell", "program": "dft", "known_error": "It wasn't checked against measurement; in our tests larger cells changed it by up to 0.52 eV, and may change it by more where the two atoms aren't neighbours or leave their sites."}, "notes": ["Two nearby atoms of unlike elements, from among B and O, were exchanged in a supercell of 135 atoms that repeats every 11.3 Å, and all atoms were relaxed in the fixed cell.", "Only the neutral defect was calculated, though in a crystal with a gap a charged one may cost less.", "An element's sites are numbered in the order in which the structure lists them.", "The remaining notes are on the crystal's structure and ground state.", "The gap in r²SCAN is typically 20 to 30% too narrow, by our tests."], "caution": "Some of these results are doubtful; see the notes after them.", "structure": {"cell": {"a": 4.346, "c": 8.398}, "sites": [["B", "6c", 0.1682, 0.3977, 0.8914], ["O", "3a", 0.8398, 0, "1/3"], ["O", "6c", 0.1431, 0.5454, 0.462]], "relaxed_in": "r²SCAN", "starting_structure": "a measured one from the Crystallography Open Database"}, "values": {"energy_to_exchange_two_nearby_atoms_eV": 8.3}, "ground_state": {"method": "r²SCAN", "program": "dft", "energy_above_hull_meV_per_atom": 0, "magnetic_order": "none"}, "notes_on_the_results": {"notes": ["The cheapest pair is B–O1 (1.36 Å), whose exchange takes 8.30 eV.", "The exchanged O ends 1.0 Å and the exchanged B ends 0.8 Å from the site that it was given, so the energy is that of what the swap turns into, and not of a plain pair of antisites. The distances that shorten by 0.4 Å or more, to under 3.6 Å, are 1 B–O from 2.32 to 1.36 Å, 1 B–O from 2.51 to 2.04 Å, 1 B–B from 3.66 to 2.59 Å, 1 O–O from 2.99 to 2.32 Å, 1 B–B from 3.45 to 3.00 Å, 1 B–B from 3.82 to 3.41 Å and 8 more, which may include new bonds. In all, 1 O and 1 B move by 0.8 to 1.0 Å.", "The crystal's gap in r²SCAN is 7.35 eV, and the swap leaves 2.0 electrons in it, about 0.6 eV above the valence band, and 2.0 electrons in it, about 1.2 eV above the valence band, and 2.0 empty states in it, about 5.8 eV above the valence band. Further empty levels lie down to about 0.1 eV under the conduction band, and further filled levels lie up to about 0.2 eV above the valence band.", "A learned potential (PET-OMat) finds that B–O1 (1.36 Å) goes back, so DFT started that pair from the undistorted crystal. Also relaxed: B–O2 (1.37 Å), 1.07 eV higher; B–O1 (2.86 Å), 6.32 eV higher; B–O1 (3.03 Å), 6.82 eV higher. The relaxation kept any symmetry that the pair has, which may be all that stops its atoms from going back."]}, "run_times": {"this_property": ["The learned potential PET-OMat, relaxations of a supercell with an antisite pair, 2 runs (135 atoms, 2 defect positions): 4.2 to 4.3 min each on 16 vCPUs (Intel Xeon).", "r²SCAN relaxation in a fixed cell, 8 runs (135 atoms, 9 k-points): from 41 s (5 steps) to 3.8 min (spin-polarised, 13 steps) on 16 vCPUs (AMD EPYC), summing to 13 min.", "r²SCAN single point, 10 runs (135 atoms): from 48 s (9 k-points, spin-polarised) to 1.7 min (3×3×3 k-mesh, spin-polarised) on 16 vCPUs (AMD EPYC), summing to 11 min.", "r²SCAN single point (15 atoms, 243 k-points): 9 s on 4 vCPUs (AMD EPYC).", "r²SCAN single point (15 atoms, 81 k-points): 7 s on 4 vCPUs (Intel Xeon Platinum 8259CL).", "Together these used 8.6 vCPU-hours.", "Its runs, timed or not, include those on the perfect crystal."]}}